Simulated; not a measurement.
{"formula": "Zr3PtCu2Al3", "space_group": "P-62m", "property": "plasma frequency and Fermi velocity", "method": {"name": "r²SCAN", "program": "The DFT code and BoltzTraP2 26.3.1", "known_error": "In our tests on 28 metals, its plasma frequencies missed the measured ones by 13% in the median and were mostly too high, most of all in the magnets Fe and FeSn, at 1.7 and 2.6 times the measured."}, "notes": ["BoltzTraP2 interpolated the bands from 126 irreducible k-points. The sums over the Fermi surface are at 300 K, without spin–orbit coupling. The plasma frequency is Drude's, unscreened. All electrons are taken to have one mean free path λ, which isn't calculated. Correlations that make electrons heavier are left out."], "structure": {"cell": {"a": 6.594, "c": 4.047}, "sites": [["Zr", "3f", 0.421, 0, 0], ["Pt", "1a", 0, 0, 0], ["Cu", "2d", "1/3", "2/3", 0.5], ["Al", "3g", 0.7504, 0, 0.5]], "relaxed_in": "r²SCAN", "starting_structure": "a calculated one from the Open Quantum Materials Database"}, "values": {"plasma_frequency_eV": 2.57, "rms_fermi_velocity_1e5_m_per_s": 3.14, "resistivity_times_mean_free_path_1e-16_ohm_m2": 24.7, "lowest_plasma_frequency_eV": 1.98, "highest_plasma_frequency_eV": 3.45, "resistivity_times_mean_free_path_along_best_axis_1e-16_ohm_m2": 14.5, "resistivity_times_mean_free_path_along_worst_axis_1e-16_ohm_m2": 37.9}, "ground_state": {"method": "r²SCAN", "program": "dft", "energy_above_hull_meV_per_atom": 0, "magnetic_order": "none"}, "notes_on_the_results": {"notes": ["The plasma frequency is 1.98 eV in the ab plane and 3.45 along c, with a root mean square of 2.57. On their own k-mesh, these sums have 0.43 states per eV and atom at the Fermi level.", "The resistivity times λ is 37.9 × 10⁻¹⁶ Ω m² in the ab plane and 14.5 along c, with a harmonic mean of 24.7."]}, "run_times": {"this_property": ["r²SCAN single point with band energies, 2 runs (9 atoms, 360 k-points): 22 s (bands at 56 k-points) and 30 s (bands at 126 k-points) on 4 vCPUs (AMD EPYC).", "r²SCAN single point with band energies (9 atoms, 360 k-points, bands at 320 k-points): 17 s on 16 vCPUs (AMD EPYC).", "BoltzTraP2, band interpolation and Boltzmann transport, 2 runs (9 atoms, 7 bands): 3 s (56 irreducible k-points) and 3 s (126 irreducible k-points) on 4 vCPUs (AMD EPYC).", "Together these used 8.4 vCPU-minutes."]}}